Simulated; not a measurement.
{"formula": "Ag3AuF12", "space_group": "P-1", "property": "Mössbauer parameters", "of": {"nucleus": "197Au"}, "method": {"name": "r²SCAN", "program": "dft", "known_error": "Those of linear gold(I) were 11 to 38% too small, and those of square-planar gold(III) up to 1.9 mm/s off, most of all where the measured one is near zero. These runs use the DFT code's usual PAW data, as the ground state did."}, "notes": ["The hyperfine field rests on the calculated magnetic order, leaves out its orbital and dipolar parts, which can be as large, and isn't given as a value. It has hardly been tested at this nucleus, and may be several times off.", "Spin–orbit coupling is left out, which can move the gradients at and beside Au. In our tests it moved some heavy elements' by next to nothing, and Bi's in Bi₂Se₃ by over half.", "The gradients are those of the magnetic state, whose order, uneven filling of the orbitals or slight distortion can give a site a gradient or an asymmetry that the structure's symmetry forbids.", "The remaining notes are on the crystal's structure and ground state.", "Without a U, r²SCAN can turn an insulating oxide or halide with moments into a metal.", "r²SCAN can give a metal moments that are too large, or that the real one lacks, and can choose the wrong order."], "values": {"sites": {"Au": {"isomer_shift_mm_per_s": null, "quadrupole_splitting_mm_per_s": -0.69, "Vzz_1e21_V_per_m2": -6.23, "asymmetry": 0.55, "Vzz_axis": "towards a neighbouring F", "contact_hyperfine_field_T": null}}}, "structure": {"cell": {"a": 5.248, "b": 5.722, "c": 7.834, "alpha": 79.6, "beta": 85.96, "gamma": 87.26}, "sites": [["Ag", "1a", 0, 0, 0], ["Ag", "1b", 0, 0, 0.5], ["Ag", "1e", 0.5, 0.5, 0], ["Au", "1h", 0.5, 0.5, 0.5], ["F", "2i", 0.1063, 0.0031, 0.746], ["F", "2i", 0.1812, 0.6596, 0.0733], ["F", "2i", 0.2272, 0.3475, 0.4152], ["F", "2i", 0.3428, 0.1962, 0.0611], ["F", "2i", 0.2936, 0.5211, 0.7079], ["F", "2i", 0.3629, 0.8093, 0.4026]], "relaxed_in": "r²SCAN", "starting_structure": "a guess, made by putting other elements into another crystal's structure, and relaxing or resizing it with learned potentials"}, "ground_state": {"method": "r²SCAN", "program": "dft", "energy_above_hull_meV_per_atom": 0, "magnetic_order": "ferrimagnetic", "kind_of_order_is_decided_in_this_method": false}, "notes_on_the_results": {"notes": ["The parameters are for atoms at rest. Velocities are for the γ ray of 77.3 keV. The splitting has the sign of eQVzz, for the ground level's tabulated quadrupole moment Q of +547 mb (Stone, IAEA, INDC(NDS)-0833, 2021).", "At Au the isomer shift comes out as +0.24 mm/s.", "At Au the calculation gives a contact hyperfine field of size 0.1 T.", "By Löwdin's projections in the DFT code, Au's d orbitals hold 8.26 electrons, and dxy + dx²−y² − (dxz + dyz)/2 − dz² is +0.01, with z along the axis of Vzz. These counts move charge from anions to cations, so they compare only between sites with like neighbours, and to about 0.03 electron. A positive imbalance makes Vzz more positive, but uneven p orbitals, which aren't counted, often outweigh it.", "The isomer shift is against a source in Pt, from the density at the nucleus by a straight line that is fitted to the measured shifts of 12 sites. It misses those by nearly a fifth of their range, so the shift isn't given as a value."]}, "run_times": {"this_property": ["r²SCAN single point with electric field gradients (16 atoms, 840 k-points, spin-polarised): 3.7 min on 16 vCPUs (Intel Xeon).", "r²SCAN single point with electric field gradients on a coarser k-mesh as a check (16 atoms, 420 k-points, spin-polarised): 1.7 min on 16 vCPUs (Intel Xeon).", "r²SCAN single point (16 atoms, 420 k-points, spin-polarised): 2.0 min on 16 vCPUs (AMD EPYC).", "Together these used 2.0 vCPU-hours."]}}